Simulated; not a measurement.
{"formula": "Y8SiTe4Se3", "space_group": "R-3m", "property": "orbital make-up of the electronic states", "method": {"name": "r²SCAN+rVV10, with Löwdin's projections of the states", "program": "our DFT code", "known_error": "In our tests on 61 crystals, our DFT code and VASP agreed within 0.05 eV on a centre and 1 point on a share nine times in ten, but another choice of orbitals often changes a share by 10 to 60% of itself, and typically moves a centre by 0.1 eV, or by 0.3 for an early metal's d and 0.7 for a metal's p."}, "notes": ["Our DFT code projects the states on free atoms' orbitals, made orthogonal by Löwdin's method, and our own script averages over energy, so counts and shares are approximate.", "A shell's centre is the mean energy of the middle 80% of its filled states, over all its element's atoms, and its marks are the means around their 10% and 90% points. Its count includes its share of the bonds, so a formally empty shell has one too.", "Energies are from the Fermi level, and states are counted down to −17 eV. A shell may have gaps between its marks, so its centre is a mean and needn't be a level. Weight in a distant band can pull a mark far out, and the centre too.", "Densities of states are of both spins, and are converged to about 5%, except beside narrow peaks and in dips. Those at the Fermi level are averaged over about 0.1 eV, so beside a steep edge they take in its tail.", "The rest of the states lies in shells that aren't named, such as most elements' outer s, or in no orbital, as between the atoms. Most metals' empty p shells aren't projected on, so their neighbours' counts and shares take in part of that weight.", "The d shell of Y is wide enough to take in part of the neighbours' states, so its weight in the filled states and at the Fermi level can be too high.", "These states are calculated without spin–orbit coupling, which would split Se 4p and Te 5p."], "structure": {"cell": {"a": 8.347, "c": 21.091}, "sites": [["Y", "6c", 0, 0, 0.2608], ["Y", "18h", 0.1615, 0.8385, 0.0719], ["Si", "3a", 0, 0, 0], ["Te", "3b", 0, 0, 0.5], ["Te", "9d", 0.5, 0, 0.5], ["Se", "9e", 0.5, 0, 0]], "relaxed_in": "r²SCAN+rVV10", "starting_structure": "a calculated one from the Alexandria database"}, "values": {"filled_shells": {"Y 4d": {"electrons_per_atom": 2.2, "centre_eV": null, "lower_mark_eV": null, "upper_mark_eV": -0.4}, "Si 3p": {"electrons_per_atom": 3.2, "centre_eV": -2.32, "lower_mark_eV": -3.6, "upper_mark_eV": -1.8}, "Te 5s": {"electrons_per_atom": 1.6, "centre_eV": -12.58, "lower_mark_eV": -12.9, "upper_mark_eV": -12.1}, "Te 5p": {"electrons_per_atom": 4.6, "centre_eV": -4.18, "lower_mark_eV": -5.6, "upper_mark_eV": -2.9}, "Se 4p": {"electrons_per_atom": 4.6, "centre_eV": -5.25, "lower_mark_eV": -6.1, "upper_mark_eV": -4.1}}, "states_at_the_fermi_level_per_eV_per_atom": 0.39, "mean_states_per_eV_per_atom_in_ranges_from_the_fermi_level": {"−1.5 to 0 eV": 0.25, "−0.3 to 0 eV": 0.33, "0 to 0.3 eV": 0.4, "0 to 1.5 eV": 0.6}, "shares_at_the_fermi_level_percent": {"Y 4d": 84, "Te 5p": 5, "Se 4p": 2, "Si 3p": 1, "the rest": 7}, "states_at_the_fermi_level_per_eV_per_atom_of_its_element": {"Y 4d": 0.66, "Si 3p": 0.082, "Te 5s": 0.005, "Te 5p": 0.084, "Se 4p": 0.049}}, "ground_state": {"method": "r²SCAN+rVV10", "program": "our DFT code", "energy_above_hull_meV_per_atom": 12, "magnetic_order": "none"}, "notes_on_the_results": {"notes": ["Part of Y 4d lies far down, among the s bands, which pull its lower mark down to −9.1 eV, and can pull its centre too, which comes out at −3.36 eV, so neither is given as a value.", "Within 1.5 eV of the Fermi level the density of states, per eV and atom and averaged over about 0.1 eV, is highest (0.92) at the upper end of that range. Within 1.5 eV of the Fermi level it is lowest (0.046) at the lower end of that range."]}, "run_times": {"this_property": ["Our DFT code, r²SCAN+rVV10 single point with density of states (16 atoms, 5×5×5 k-mesh, 10×10×10 k-mesh for the density of states): 42 s on 16 vCPUs (AMD EPYC)."]}}